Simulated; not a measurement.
{"material": "Pbcn W₂C(111) on Fm-3m NbC(100)", "family": "joints between two conductors", "design": {"substrate": "NbC", "film": "W2C", "fit": 1}, "method": "One abrupt interface between two stoichiometric slabs in vacuum, at 0 K, with the film strained to the substrate. Each crystal was relaxed beforehand in r²SCAN+rVV10 in VASP. The learned potential PET-MAD ranked its faces and endings, and with D3 chose the arrangement, and but for a ferromagnet set the film's thinning and inner displacements and each slab's far face, which DFT holds as they are. r²SCAN+rVV10 in our DFT code (PAW, 480 eV, dipole correction) relaxed up to 6 Å on each side of the interface, and the same atoms of each slab alone, for up to three pairs of endings. The values are those of the pair with the highest work of separation less what its two cuts cost in the potential.", "check_against_measurements": {"summary": "The works were compared with published values for 30 pairs. The 6 pairs of solid elements, whose values rest on estimated surface energies, were 0.27 J/m² off (root mean square), but the 24 of a metal on a carbide, nitride or boride, mostly measured as liquid drops and then raised by 28% (the median by which the solid metals' calculated surface energies exceed their liquids' measured surface tensions), were 1.3 J/m² too high on average, and their differences hardly beat predicting none (1.15 against 1.26 J/m²). The work functions of 41 faces, nearly all of elements, were 0.31 eV off, and 0.11 eV too low on average. Works between other compounds, and the distance, are unchecked. About a fifth of the library was added after this comparison: most of its magnets, ordered alloys and semimetals, every crystal of over 24 atoms, and those with Pr, Nd or a noble gas.", "properties": {"work of separation": {"bar": "missed, with an error in a change of 1.18 J/m², against a bar of 0.45 and 1.44 for predicting no change", "least_change_taken_as_resolved": "1.45 J/m²"}, "contact potential": {"bar": "missed, with an error in a change of 0.41 eV, against a bar of 0.30 and 0.82 for predicting no change", "least_change_taken_as_resolved": "0.45 eV"}}}, "warnings": ["Nothing tests whether the two crystals would react, or whether this interface could be grown. Other faces, endings or oxygen contents can give very different values."], "caution": "Some of these results are doubtful; see the notes after them.", "substrate": {"formula": "NbC", "space_group": "Fm-3m", "lattice_lengths_A": [4.475, 4.475, 4.475], "face": "(100)", "cells_in_the_ending": 1, "outer_planes_before_relaxing": "NbC, NbC at 2.2 Å", "bare_work_function_eV": 3.63}, "film": {"formula": "W2C", "space_group": "Pbcn", "lattice_lengths_A": [4.705, 6.063, 5.194], "face": "(111)", "cells_in_the_ending": 1, "outer_planes_before_relaxing": "W₂, W₂ at 0.9 Å, WC₂ at 1.3 Å, WC₂ at 1.9 Å", "bare_work_function_eV": 4.41}, "fit": "2 cells of W₂C(111) on 10 of NbC(100), with [10-1] along [01-3], in 100.1 Å² and 216 atoms; the film is strained by +3.6% and −1.4% in the plane and −0.6% along its normal", "values": {"work_of_separation_J_per_m2": 3.57, "shortest_distance_across_A": 2.0, "contact_potential_eV": 0.78}, "standard_errors": {}, "definitions": {"work_of_separation_J_per_m2": "The energy to part the interface into two relaxed slabs, with the film still strained.", "shortest_distance_across_A": "The shortest distance between an atom of the substrate and one of the film.", "contact_potential_eV": "The film's work function less the substrate's, on the bare faces that join."}, "search": ["the learned potential PET-MAD, with D3's dispersion, relaxed 48 placings of 3 pairs of endings, and has a work of separation of 3.78 J/m² for this one", "NbC ends, before relaxing and in one cell of its face, in NbC, NbC at 2.2 Å", "W₂C ends, before relaxing and in one cell of its face, in W₂, W₂ at 0.9 Å, WC₂ at 1.3 Å, WC₂ at 1.9 Å"], "other_endings": ["in the same DFT with W₂C ending in W, W₂ at 0.7 Å, WC₂ at 1.1 Å, WC₂ at 1.7 Å, which ranks 0.37 J/m² behind: contact potential +0.61 eV and work of separation 3.17 J/m²", "in the same DFT with W₂C ending in W₂, WC₂ at 0.5 Å, WC₂ at 1.2 Å, W₂ at 1.6 Å, which ranks 0.66 J/m² behind: contact potential +0.68 eV and work of separation 2.92 J/m²"], "bonding": "shortest distance across 2.00 Å (W–C, the film's atom first); contacts within 1.17 times their covalent radii and 0.7 Å of both atoms' shortest: W–C 9.0 per nm² at 2.00–2.37 Å, W–Nb 8.0 per nm² at 2.69–3.71 Å, C–Nb 1.0 per nm² at 2.77 Å", "structure": {"cell_A": [[3.164, 6.329, 0.0], [-12.657, 6.329, 0.0], [0.0, 0.0, 38.4]], "symbols": "Nb C Nb C Nb C Nb C Nb C Nb C Nb C Nb C Nb C Nb C Nb C Nb C Nb C Nb C Nb C Nb C Nb C Nb C Nb C Nb C Nb C Nb C Nb C Nb C Nb C Nb C Nb C Nb C Nb C Nb C Nb C Nb C Nb C Nb C Nb C Nb C Nb C Nb C Nb C Nb C Nb C Nb C Nb C Nb C Nb C Nb C Nb C Nb C Nb C Nb C Nb C Nb C Nb C Nb C Nb C Nb C Nb C Nb C Nb C Nb C W W C C W W C C W W W W W W C C W W C C W W W W W W C C W W C C W W W W W W C C W W C C W W W W W W C C W W C C W W W W W W C C W W C C W W W W W W C C W W C C W W W W W W C C W W C C W W W W", "substrate_atoms": 120, "positions_from_the_learned_potential_A": [[-7.91, 7.91, 7.41], [-9.49, 6.33, 7.2], [-9.49, 6.33, 9.53], [-7.91, 7.91, 9.48], [-7.91, 7.91, 11.73], [-9.49, 6.33, 11.73], [-9.47, 6.3, 13.98], [-7.91, 7.9, 13.97], [-7.86, 7.85, 16.24], [-9.5, 6.31, 16.19], [-9.64, 6.35, 18.35], [-7.97, 7.82, 18.36], [-7.91, 11.08, 7.41], [-9.49, 9.49, 7.2], [-9.49, 9.49, 9.53], [-7.91, 11.07, 9.48], [-7.91, 11.08, 11.73], [-9.49, 9.49, 11.73], [-9.49, 9.49, 13.96], [-7.9, 11.06, 13.93], [-7.94, 11.09, 16.17], [-9.49, 9.45, 16.12], [-9.64, 9.4, 18.23], [-8.02, 11.05, 18.27], [-4.74, 4.75, 7.41], [-6.32, 3.16, 7.2], [-6.33, 3.16, 9.53], [-4.74, 4.75, 9.48], [-4.75, 4.75, 11.73], [-6.33, 3.16, 11.73], [-6.34, 3.17, 14.05], [-4.75, 4.75, 13.97], [-4.74, 4.8, 16.24], [-6.33, 3.17, 16.33], [-3.18, 9.49, 18.53], [-4.7, 4.73, 18.34], [-4.74, 7.91, 7.41], [-6.32, 6.33, 7.2], [-6.33, 6.33, 9.53], [-4.74, 7.91, 9.48], [-4.75, 7.91, 11.73], [-6.33, 6.33, 11.73], [-6.31, 6.33, 13.98], [-4.74, 7.91, 14.07], [-4.77, 7.9, 16.4], [-6.33, 6.3, 16.3], [-6.33, 6.26, 18.6], [-4.74, 7.91, 18.75], [-7.91, 4.75, 7.41], [-6.32, 9.49, 7.2], [-6.33, 9.49, 9.53], [-7.91, 4.75, 9.48], [-7.91, 4.75, 11.73], [-6.33, 9.49, 11.73], [-6.3, 9.47, 13.99], [-7.9, 4.74, 14.05], [-7.9, 4.73, 16.38], [-6.33, 9.49, 16.22], [-6.39, 9.47, 18.4], [-8.03, 4.74, 18.65], [-1.58, 4.75, 7.41], [-3.16, 3.16, 7.2], [-3.16, 3.16, 9.53], [-1.58, 4.75, 9.48], [-1.58, 4.75, 11.73], [-3.16, 3.16, 11.73], [-3.2, 3.18, 13.96], [-1.58, 4.75, 13.99], [-1.55, 4.76, 16.25], [-3.15, 3.19, 16.12], [-2.98, 3.19, 18.25], [-1.47, 4.81, 18.55], [-1.58, 7.91, 7.41], [-3.16, 6.33, 7.2], [-3.16, 6.33, 9.53], [-1.58, 7.91, 9.48], [-1.58, 7.91, 11.73], [-3.16, 6.33, 11.73], [-3.17, 6.35, 14.03], [-1.59, 7.91, 13.99], [-1.57, 7.96, 16.31], [-3.13, 6.36, 16.3], [-3.08, 6.38, 18.49], [-1.44, 7.93, 18.47], [-11.07, 7.91, 7.41], [-12.65, 6.33, 7.2], [-12.66, 6.33, 9.53], [-11.07, 7.91, 9.48], [-11.08, 7.91, 11.73], [-12.66, 6.33, 11.73], [-12.64, 6.32, 14.01], [-11.07, 7.9, 13.94], [-11.14, 7.9, 16.14], [3.13, 6.33, 16.23], [-0.04, 0.04, 18.42], [-11.14, 7.89, 18.44], [1.59, 4.75, 7.41], [0.0, 3.16, 7.2], [0.0, 3.16, 9.53], [1.58, 4.75, 9.48], [1.58, 4.75, 11.73], [0.0, 3.16, 11.73], [0.02, 3.19, 14.02], [1.59, 4.76, 13.94], [1.59, 4.76, 16.14], [0.0, 3.17, 16.23], [0.06, 3.18, 18.43], [1.61, 4.71, 18.46], [-1.58, 1.58, 7.41], [0.0, 6.33, 7.2], [0.0, 6.33, 9.53], [-1.58, 1.58, 9.48], [-1.58, 1.58, 11.73], [0.0, 6.33, 11.73], [-0.02, 6.35, 13.97], [-1.57, 1.59, 13.99], [-1.56, 1.6, 16.14], [0.02, 6.35, 16.15], [0.14, 6.24, 18.29], [-1.59, 1.58, 19.06], [-4.13, 4.55, 31.1], [-4.86, 7.57, 30.91], [-3.37, 2.6, 31.04], [-5.88, 5.76, 31.2], [-6.9, 4.03, 30.54], [0.35, 6.99, 30.42], [-3.07, 8.29, 30.37], [-0.76, 5.18, 30.4], [-1.68, 3.32, 30.04], [-2.45, 6.28, 29.83], [-4.62, 2.67, 29.31], [-5.26, 5.69, 29.0], [-4.21, 8.43, 28.43], [-0.16, 5.03, 28.22], [-3.55, 6.41, 28.03], [-1.25, 3.23, 28.01], [-2.31, 1.4, 27.81], [-2.96, 4.45, 27.48], [-6.39, 5.76, 27.22], [-3.99, 2.61, 27.27], [-1.87, 7.11, 27.02], [-5.72, 3.73, 26.79], [-4.7, 6.5, 26.25], [-0.65, 3.09, 26.01], [0.4, 5.83, 25.46], [-3.44, 2.47, 25.25], [-6.9, 3.84, 25.05], [-1.35, 6.99, 25.01], [-2.37, 5.14, 24.81], [-3.07, 8.19, 24.51], [-1.74, 3.17, 24.23], [-4.07, 6.35, 24.27], [-5.18, 4.56, 24.15], [-5.84, 7.48, 23.81], [-4.85, 10.32, 23.28], [-0.75, 6.79, 23.02], [-2.89, 3.29, 22.49], [-3.57, 6.25, 22.25], [-2.26, 1.2, 22.02], [-4.68, 4.4, 22.23], [-2.58, 8.9, 21.88], [-6.34, 5.62, 21.65], [-1.97, 6.93, 21.21], [-4.19, 9.98, 21.23], [-5.18, 8.17, 20.79], [-1.39, 4.96, 20.67], [-0.38, 7.87, 20.38], [-4.26, 4.41, 20.26], [-8.88, 10.88, 31.1], [-0.12, 1.24, 30.91], [-8.12, 8.93, 31.04], [2.03, 5.76, 31.2], [1.01, 4.03, 30.54], [-7.56, 6.99, 30.42], [-10.98, 8.29, 30.37], [-8.67, 5.18, 30.4], [-6.43, 9.65, 30.04], [-10.36, 6.28, 29.83], [-9.37, 9.0, 29.31], [2.65, 5.69, 29.0], [0.54, 2.1, 28.43], [-8.07, 5.03, 28.22], [-11.46, 6.41, 28.03], [-6.0, 9.56, 28.01], [-7.05, 7.72, 27.81], [-7.7, 10.77, 27.48], [1.52, 5.76, 27.22], [-8.74, 8.94, 27.27], [-9.78, 7.11, 27.02], [-10.47, 10.06, 26.79], [0.05, 0.17, 26.25], [-5.39, 9.42, 26.01], [-7.53, 5.89, 25.46], [-8.21, 8.81, 25.24], [1.03, 3.83, 24.98], [-9.28, 7.02, 24.98], [-10.34, 5.2, 24.79], [-10.98, 8.21, 24.39], [-6.48, 9.52, 24.28], [-12.01, 6.37, 24.18], [-9.94, 10.88, 23.98], [-1.11, 1.14, 23.77], [-0.1, 3.94, 23.15], [-8.64, 6.85, 22.98], [-7.64, 9.62, 22.58], [-11.48, 6.39, 22.11], [-6.88, 7.68, 22.03], [-9.38, 10.83, 21.98], [-10.46, 8.99, 21.72], [1.47, 5.5, 21.43], [-9.78, 7.0, 21.11], [0.45, 3.71, 20.99], [-0.63, 1.93, 20.99], [-8.86, 4.97, 20.72], [-8.09, 7.89, 20.38], [-8.26, 10.7, 20.24]], "relaxed_positions_A": [[-7.91, 7.91, 7.41], [-9.49, 6.33, 7.2], [-9.49, 6.33, 9.53], [-7.91, 7.91, 9.48], [-7.91, 7.91, 11.73], [-9.49, 6.33, 11.73], [-9.48, 6.32, 13.97], [-7.91, 7.9, 13.96], [-7.9, 7.87, 16.22], [-9.51, 6.31, 16.19], [-9.63, 6.35, 18.33], [-7.96, 7.85, 18.38], [-7.91, 11.08, 7.41], [-9.49, 9.49, 7.2], [-9.49, 9.49, 9.53], [-7.91, 11.07, 9.48], [-7.91, 11.08, 11.73], [-9.49, 9.49, 11.73], [-9.49, 9.48, 13.96], [-7.91, 11.06, 13.93], [-7.94, 11.09, 16.18], [-9.5, 9.47, 16.13], [-9.64, 9.44, 18.23], [-8.02, 11.05, 18.29], [-4.74, 4.75, 7.41], [-6.32, 3.16, 7.2], [-6.33, 3.16, 9.53], [-4.74, 4.75, 9.48], [-4.75, 4.75, 11.73], [-6.33, 3.16, 11.73], [-6.34, 3.17, 14.01], [-4.75, 4.75, 13.96], [-4.75, 4.77, 16.24], [-6.32, 3.16, 16.28], [-3.12, 9.47, 18.41], [-4.69, 4.74, 18.37], [-4.74, 7.91, 7.41], [-6.32, 6.33, 7.2], [-6.33, 6.33, 9.53], [-4.74, 7.91, 9.48], [-4.75, 7.91, 11.73], [-6.33, 6.33, 11.73], [-6.33, 6.32, 13.96], [-4.75, 7.91, 14.01], [-4.77, 7.89, 16.3], [-6.33, 6.32, 16.27], [-6.38, 6.23, 18.53], [-4.76, 7.93, 18.69], [-7.91, 4.75, 7.41], [-6.32, 9.49, 7.2], [-6.33, 9.49, 9.53], [-7.91, 4.75, 9.48], [-7.91, 4.75, 11.73], [-6.33, 9.49, 11.73], [-6.32, 9.48, 13.98], [-7.91, 4.74, 13.99], [-7.91, 4.73, 16.23], [-6.34, 9.48, 16.22], [-6.34, 9.5, 18.39], [-8.0, 4.74, 18.61], [-1.58, 4.75, 7.41], [-3.16, 3.16, 7.2], [-3.16, 3.16, 9.53], [-1.58, 4.75, 9.48], [-1.58, 4.75, 11.73], [-3.16, 3.16, 11.73], [-3.18, 3.18, 13.97], [-1.59, 4.76, 13.96], [-1.55, 4.76, 16.2], [-3.15, 3.19, 16.14], [-2.99, 3.19, 18.26], [-1.46, 4.84, 18.53], [-1.58, 7.91, 7.41], [-3.16, 6.33, 7.2], [-3.16, 6.33, 9.53], [-1.58, 7.91, 9.48], [-1.58, 7.91, 11.73], [-3.16, 6.33, 11.73], [-3.17, 6.34, 13.99], [-1.58, 7.92, 13.97], [-1.54, 7.94, 16.22], [-3.14, 6.35, 16.26], [-3.1, 6.39, 18.41], [-1.47, 7.92, 18.45], [-11.07, 7.91, 7.41], [-12.65, 6.33, 7.2], [-12.66, 6.33, 9.53], [-11.07, 7.91, 9.48], [-11.08, 7.91, 11.73], [-12.66, 6.33, 11.73], [-12.65, 6.33, 13.95], [-11.07, 7.91, 13.93], [-11.14, 7.9, 16.13], [3.15, 6.33, 16.2], [-0.05, 0.05, 18.38], [-11.12, 7.89, 18.42], [1.59, 4.75, 7.41], [0.0, 3.16, 7.2], [0.0, 3.16, 9.53], [1.58, 4.75, 9.48], [1.58, 4.75, 11.73], [0.0, 3.16, 11.73], [0.0, 3.18, 13.96], [1.58, 4.75, 13.93], [1.59, 4.77, 16.13], [-0.0, 3.17, 16.19], [0.07, 3.19, 18.36], [1.59, 4.73, 18.45], [-1.58, 1.58, 7.41], [0.0, 6.33, 7.2], [0.0, 6.33, 9.53], [-1.58, 1.58, 9.48], [-1.58, 1.58, 11.73], [0.0, 6.33, 11.73], [-0.01, 6.34, 13.97], [-1.58, 1.59, 13.95], [-1.56, 1.58, 16.1], [0.01, 6.35, 16.16], [0.12, 6.28, 18.28], [-1.58, 1.65, 19.17], [-4.17, 4.59, 31.17], [-4.9, 7.62, 30.98], [-3.4, 2.65, 31.12], [-5.92, 5.81, 31.28], [-6.93, 4.07, 30.62], [0.31, 7.03, 30.49], [-3.11, 8.33, 30.44], [-0.79, 5.22, 30.47], [-1.72, 3.36, 30.11], [-2.49, 6.32, 29.9], [-4.66, 2.71, 29.38], [-5.29, 5.74, 29.07], [-4.25, 8.47, 28.5], [-0.2, 5.07, 28.29], [-3.59, 6.45, 28.1], [-1.29, 3.28, 28.08], [-2.34, 1.44, 27.88], [-2.99, 4.49, 27.55], [-6.42, 5.8, 27.29], [-4.03, 2.65, 27.34], [-1.9, 7.15, 27.09], [-5.76, 3.77, 26.86], [-4.73, 6.55, 26.32], [-0.68, 3.13, 26.08], [0.35, 5.87, 25.53], [-3.49, 2.49, 25.32], [-6.94, 3.88, 25.11], [-1.39, 7.02, 25.08], [-2.42, 5.17, 24.85], [-3.11, 8.22, 24.59], [-1.77, 3.19, 24.3], [-4.12, 6.39, 24.32], [-5.25, 4.6, 24.17], [-5.88, 7.52, 23.84], [-4.9, 10.4, 23.33], [-0.78, 6.81, 23.08], [-2.9, 3.31, 22.55], [-3.57, 6.24, 22.33], [-2.31, 1.24, 22.07], [-4.69, 4.4, 22.26], [-2.64, 8.93, 21.92], [-6.35, 5.65, 21.68], [-1.97, 6.96, 21.29], [-4.23, 10.0, 21.3], [-5.13, 8.13, 20.74], [-1.46, 4.99, 20.65], [-0.42, 7.93, 20.41], [-4.23, 4.43, 20.29], [-8.92, 10.92, 31.17], [-0.15, 1.29, 30.98], [-8.15, 8.98, 31.12], [1.99, 5.81, 31.28], [0.98, 4.07, 30.62], [-7.6, 7.03, 30.49], [-11.02, 8.33, 30.44], [-8.7, 5.22, 30.47], [-6.46, 9.69, 30.11], [-10.4, 6.32, 29.9], [-9.4, 9.04, 29.38], [2.62, 5.74, 29.07], [0.5, 2.14, 28.5], [-8.11, 5.07, 28.29], [-11.5, 6.45, 28.1], [-6.03, 9.6, 28.08], [-7.09, 7.77, 27.88], [-7.74, 10.82, 27.55], [1.49, 5.8, 27.29], [-8.77, 8.98, 27.34], [-9.81, 7.15, 27.09], [-10.5, 10.1, 26.86], [0.01, 0.22, 26.32], [-5.43, 9.46, 26.08], [-7.56, 5.91, 25.52], [-8.24, 8.84, 25.32], [0.99, 3.89, 25.04], [-9.3, 7.06, 25.05], [-10.37, 5.24, 24.85], [-11.0, 8.26, 24.52], [-6.51, 9.55, 24.33], [-12.05, 6.42, 24.25], [-9.97, 10.93, 24.01], [-1.18, 1.18, 23.85], [-0.15, 4.04, 23.25], [-8.67, 6.89, 23.04], [-7.67, 9.65, 22.62], [-11.54, 6.43, 22.21], [-6.88, 7.72, 22.03], [-9.41, 10.86, 22.01], [-10.49, 9.02, 21.75], [1.43, 5.53, 21.57], [-9.79, 7.02, 21.18], [0.42, 3.75, 21.05], [-0.67, 1.97, 21.06], [-8.92, 4.98, 20.79], [-8.13, 7.94, 20.41], [-8.24, 10.75, 20.26]], "largest_force_eV_per_A": 0.045}, "notes_on_the_results": {"known_limit": "Where a line on other endings gives only their values, their warnings weren't printed. Such an ending may have a field, charge in its bands, next to no gap or rearranged atoms, as about half of those in a test of junctions did. "}, "run_times": ["structure search with the learned potential PET-MAD and D3 (216 atoms): 277 s on 16 vCPUs (Intel Xeon).", "r²SCAN+rVV10 relaxation of a slab in our DFT code, 7 runs (96 to 216 atoms): 94 to 963 s each on 16 vCPUs (AMD EPYC, Intel Xeon).", "r²SCAN+rVV10 single point of a slab in our DFT code, 3 runs (216 atoms): 181 to 212 s each on 60 vCPUs (AMD EPYC).", "r²SCAN+rVV10 single point of a slab in our DFT code, 4 runs (96 to 120 atoms): 55 to 103 s each on 16 vCPUs (AMD EPYC, Intel Xeon)."]}